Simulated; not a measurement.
{"formula": "Sc4RhIr2", "space_group": "R-3m", "property": "electron–phonon coupling and superconductivity", "method": {"name": "Harmonic phonons and their coupling to the electrons by linear response in PBEsol, with spin–orbit coupling, and then the isotropic Eliashberg equations, with an assumed μ* of 0.13, the conventional value (arXiv:cond-mat/9604124), which we take at the phonons' root mean square energy", "program": "dft", "known_error": "In our tests on 11 heavy superconductors it gave 0.4 to 3.4 times the measured transition temperatures, and typically 0.8 times."}, "notes": ["The mesh of phonons stands for a supercell 13 Å wide. The electrons' smearing of 0.4 eV, with which the phonons were calculated, can hide a weak charge-density wave. For the sums over the Fermi surface, the phonons and their coupling were interpolated onto a much denser mesh.", "A transition temperature of zero means that none was found down to 0.1 K.", "It's in PBEsol since we don't run r²SCAN's linear response with spin–orbit coupling."], "caution": "Some of these results are doubtful; see the notes after them.", "values": {"electron_phonon_coupling_lambda": 0.24, "lambda_by_the_element_that_moves": {"Sc": 0.14, "Rh": 0.02, "Ir": 0.08}, "three_lowest_branches_share_of_lambda_percent": 28, "most_strongly_coupled_share_of_the_zone_that_gives_half_of_lambda_percent": 47, "superconducting_temperature_K": 0.0, "superconducting_temperature_at_other_mu_star_K": {"0.10": 0, "0.16": 0}, "superconducting_temperature_anisotropic_K": 0.0, "sommerfeld_coefficient_with_phonon_enhancement_mJ_per_K2_per_mol_of_formula_units": 11, "states_of_both_spins_at_fermi_level_per_eV_per_atom": 0.55, "plasma_energy_eV": 3.4, "root_mean_square_fermi_speed_1e6_m_per_s": 0.38, "coupling_weighted_logarithmic_mean_phonon_energy_meV": 17, "coupling_weighted_root_mean_square_phonon_energy_meV": 21, "lambda_times_mean_square_phonon_energy_meV2": 110, "phonon_energy_below_which_half_of_lambda_lies_meV": 18, "highest_phonon_energy_meV": 39}, "structure": {"cell": {"a": 4.514, "c": 22.103}, "sites": [["Sc", "6c", 0, 0, 0.1269], ["Sc", "6c", 0, 0, 0.3778], ["Rh", "3a", 0, 0, 0], ["Ir", "6c", 0, 0, 0.2511]], "relaxed_in": "r²SCAN", "starting_structure": "a calculated one from the Alexandria database"}, "ground_state": {"method": "r²SCAN", "program": "dft", "energy_above_hull_meV_per_atom": 6, "magnetic_order": "none"}, "notes_on_the_results": {"notes": ["The values aren't for the structure given, but for the one to which it relaxes again in PBEsol without spin–orbit coupling, where its volume is 2.3% smaller.", "With an eighth of the points on the mesh for the Fermi surface, λ comes out 2% higher. The full mesh's density of states is within 3% of the converged one. The phonons' own mesh wasn't refined. At q = (0, 0, 1.5) and q = (0.5, 0, 0.5) in the reciprocal axes of the cell that is given, where a distortion would double the primitive cell, the phonons are merely interpolated, so an instability there could be missed."]}, "run_times": {"this_property": ["PBEsol single point, 2 runs (7 atoms): 6 s (64 k-points) and 18 s (864 k-points) on 4 vCPUs (Intel Xeon).", "PBEsol relaxation (7 atoms, 256 k-points, 6 steps): 17 s on 4 vCPUs (Intel Xeon).", "PBEsol+SOC DFPT electron–phonon coupling with its ground state, Boltzmann resistivity and Eliashberg equations (7 atoms, 432 k-points, 16-point q-mesh, 8,192-point fine k- and q-mesh): 41 min on 60 vCPUs (Intel Xeon).", "Together these used 41 vCPU-hours."]}}